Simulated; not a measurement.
{"formula": "DyBi2O4I", "space_group": "P4/mmm", "property": "point defect", "of": {"defect": "Mg on Dy's site"}, "method": {"name": "HSE06 supercell at one k-point, with the atoms held where r²SCAN left them after a search in PBEsol, and corrected for its size", "program": "VASP 6.6.1, with our DFT code for the band gap and the permittivities, and pydefect 0.10.1 for the correction"}, "notes": ["Charges from +1 to −1 were calculated, in a supercell of 64 atoms whose images lie 11.1 Å apart. There, at one mean-value k-point, away from Γ, VASP relaxed eight defect structures with PBEsol, and then, with r²SCAN, the best at each charge that the defect held. A relaxation stops, often at its first step in the second functional, once it is predicted to gain under 4 meV more in the first or 8 meV in the second, and that gain is counted. One that runs out of steps may have up to 50 meV left. The size correction (after Kumagai and Oba) uses a static permittivity of 18 to 29 by axis.", "Only the nearest neighbours are listed, so longer bonds may be left out.", "A shallow level's depth isn't the hybrid's own, since the model takes its mass and permittivity from the study in r²SCAN.", "The remaining notes are on the crystal's structure and ground state.", "Dy is calculated as trivalent, with its 4f electrons held in the core, so their moment and levels are left out. Its PAW file is pslibrary's, regenerated with an added f projector that was set by agreement with VASP.", "The gap in r²SCAN is typically 20 to 30% too narrow, by our tests.", "With spin–orbit coupling a gap in r²SCAN is usually too narrow, so it needn't be nearer the real one than the gap without.", "The ground state's values with spin–orbit coupling are our DFT code's without it, plus the changes that VASP finds in r²SCAN, since our DFT code can't add it with our PAW files that hold 4f electrons in the core."], "caution": "Some of these results are doubtful; see the notes after them.", "structure": {"cell": {"a": 3.907, "c": 9.677}, "sites": [["Dy", "1a", 0, 0, 0], ["Bi", "2h", 0.5, 0.5, 0.2543], ["O", "4i", 0, 0.5, 0.1414], ["I", "1b", 0, 0, 0.5]], "relaxed_in": "r²SCAN", "starting_structure": "a measured one from the Crystallography Open Database"}, "values": {"host_band_gap_eV": 2.17, "stable_charges": [0, -1], "transition_levels": [{"charges": "0/-1", "above_valence_band_eV": 0.01, "below_conduction_band_eV": 2.15, "kind": "shallow acceptor"}]}, "ground_state": {"method": "r²SCAN", "program": "our DFT code", "energy_above_hull_meV_per_atom": 0, "magnetic_order_without_4f_moments": "none"}, "notes_on_the_results": {"notes": ["VASP then ran HSE06 on four of the defect's structures and on the perfect cell, with the atoms held. Those are the states that were stable in r²SCAN or might become so, and the hybrid hasn't tested any other charge. The valence-band top is the perfect cell's highest level, moved by r²SCAN's step from its k-point to the true top, and the gap of 2.2 eV is HSE06's by our DFT code. These values leave out spin–orbit coupling, which narrows the ground state's gap by 0.36 eV. The 4f electrons of Dy are held in the core, so any band edge, level or trapping that they would bring is left out.", "As the Fermi level rises through the gap, the defect's charge goes from 0 to −1. (0/−1) is shallow: no deeper state of its hole was found, and a hydrogen-like model with a calculated band mass of 0.64 free-electron masses binds it by roughly 0.015 eV. No positive state was found to be stable in the gap (though the crossing (+1/−1) lies only 0.10 eV inside the valence band).", "Counting from the valence-band top, the study from r²SCAN's energies, in the same gap, has (0/−1) shallow, about 0.015 eV from the valence-band top by a hydrogen-like model.", "At a charge of −1, it has 8 O at 2.34 to 2.38 Å, where Dy had 8 O at 2.39 Å.", "In HSE06 some of the charge is in a band at a charge of 0, so that state is left out.", "At a charge of +1, HSE06 leaves a force of 1.2 eV/Å, net of any in the perfect cell, on an atom of a localised state that misses being stable by 0.22 eV, so that state might gain up to some tenths of an eV by relaxing.", "These further numbers aren't settled. A state at a charge of 0 isn't counted, since some of the charge is in a band. If it is counted, then by HSE06's own states, at +1, 0 and −1, (0/−1) lies 0.12 eV above the valence-band top. The energy of so spread a hole depends on the cell. At its one k-point, the perfect crystal's highest filled level lies 0.10 eV below the valence-band top, and the hole gains up to 0.11 eV by exchange with itself.", "The remaining notes are on the crystal's structure and ground state.", "The ground state's band edges weren't searched for again with spin–orbit coupling, so its gap with that may be too wide."], "on_the_method": {"known_error": "Only two deep acceptors' levels were checked, which were 0.06 and 0.13 eV deeper than measured."}}, "run_times": {"this_property": ["Our DFT code, r²SCAN single point, 2 runs (8 atoms): 6 s (64 k-points) and 8 s (256 k-points) on 4 vCPUs (AMD EPYC).", "Our DFT code, HSE06 single point with band energies (8 atoms, 64 k-points, bands at 1 k-point): 21 s on 16 vCPUs (AMD EPYC).", "Our DFT code, r²SCAN single point with band energies (8 atoms, 128 k-points, bands at 4 k-points): 7 s on 4 vCPUs (AMD EPYC).", "Our DFT code, r²SCAN DFPT Γ-point phonons, permittivity and Born charges with their ground state (8 atoms, 100 k-points, 400-point k-mesh for the field's response in a reduced basis, 864-point k-mesh for the sum of the electric susceptibility): 1.9 min on 16 vCPUs (AMD EPYC).", "pydefect, finite-size charge corrections, 18 runs: 2 to 3 s each on 4 vCPUs, summing to 42 s.", "Its runs, timed or not, include those on the perfect crystal, and the semilocal search for the defect's structures."]}}